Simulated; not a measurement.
{"formula": "Mn2RuN", "space_group": "R3m", "property": "electric field gradients and quadrupole couplings", "method": {"name": "r²SCAN", "program": "dft", "known_error": "In our tests on 74 crystals, none a known magnet or with a U, 83 quadrupole couplings lay typically 10% from the measured ones, but small ones can be far off, and in four salts with nearly degenerate d orbitals Fe's Mössbauer splittings were mostly 1.6 to 3 times too large."}, "notes": ["The gradients are for atoms at rest. Vzz is the tensor's principal value of largest size. A coupling is the size of eQVzz/h, for the isotope's tabulated quadrupole moment Q (Stone, IAEA, INDC(NDS)-0833, 2021). A site's number counts its element's sites in the structure's order.", "The gradients are those of the magnetic state, whose order, uneven filling of the orbitals or slight distortion can give a site a gradient or an asymmetry that the structure's symmetry forbids. Where it makes a site's atoms differ, the largest is given. An NQR line leaves out the hyperfine field of that order, which would split it.", "The remaining notes are on the crystal's structure and ground state.", "r²SCAN can give a metal moments that are too large, or that the real one lacks, and can choose the wrong order.", "r²SCAN's large moments on Mn made several metals' volumes over 5% too large in our tests."], "caution": "Some of these results are doubtful; see the notes after them.", "values": {"sites": {"Mn1": {"Vzz_1e21_V_per_m2": -2.88, "asymmetry": 0.52, "Vzz_axis": "at 40° to its shortest bond (to N)", "isotope": "55Mn", "quadrupole_coupling_size_MHz": 23.0, "highest_NQR_line_MHz": 6.59}, "Mn2": {"Vzz_1e21_V_per_m2": -2.08, "asymmetry": 0.05, "Vzz_axis": "along c", "isotope": "55Mn", "quadrupole_coupling_size_MHz": 16.6, "highest_NQR_line_MHz": 4.98}, "Ru": {"Vzz_1e21_V_per_m2": 3.2, "asymmetry": 0.85, "isotope": "101Ru", "quadrupole_coupling_size_MHz": 35.6, "highest_NQR_line_MHz": 9.65}, "N": {"Vzz_1e21_V_per_m2": -0.82, "asymmetry": 0.44, "isotope": "14N", "quadrupole_coupling_size_MHz": 0.404, "highest_NQR_line_MHz": 0.347}}}, "structure": {"cell": {"a": 2.806, "c": 19.698}, "sites": [["Mn", "3a", 0, 0, 0], ["Mn", "3a", 0, 0, 0.2112], ["Ru", "3a", 0, 0, 0.4401], ["N", "3a", 0, 0, 0.6046]], "relaxed_in": "r²SCAN", "starting_structure": "a calculated one from the Alexandria database"}, "ground_state": {"method": "r²SCAN", "program": "dft", "energy_above_hull_meV_per_atom": 101, "magnetic_order": "antiferromagnetic"}, "notes_on_the_results": {"notes": ["By Löwdin's projections, Mn1's d orbitals hold 5.51 electrons, and dxy + dx²−y² − (dxz + dyz)/2 − dz² is −0.01, with z along the axis of Vzz; Mn2's d orbitals hold 5.57 electrons, and dxy + dx²−y² − (dxz + dyz)/2 − dz² is +0.02, with z along the axis of Vzz. These counts move charge from anions to cations, so they compare only between sites with like neighbours, and to about 0.03 electron. A positive imbalance makes Vzz more positive, but uneven p orbitals, which aren't counted, often outweigh it.", "At Ru and N, a coarser mesh of k-points may change the gradient by up to a quarter, or by 0.04 × 10²¹ V/m² where it is small.", "Where the asymmetry is near 1, Vzz's sign and axis say little.", "The remaining notes are on the crystal's structure and ground state.", "In its magnetic order, a distortion strains the crystal by up to 0.5% and shifts atoms by up to 0.05 Å, which is averaged out in the structure that is given."]}, "run_times": {"this_property": ["r²SCAN single point with electric field gradients, 2 runs (8 atoms, spin-polarised): 67 s (2,016 k-points) and 1.8 min (4,320 k-points) on 16 vCPUs.", "r²SCAN single point (8 atoms, 3,136 k-points, spin-polarised): 78 s on 16 vCPUs (AMD EPYC).", "Together these used 67 vCPU-minutes."]}}